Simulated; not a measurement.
{"material": "GaN with Sc on 41.7% of the cation sites, as a (0001) film at -2% biaxial strain", "series": ["GaN with n Sc on cation sites, in a cell of 48 formula units, as a film at -2% strain: the number n changes", "GaN with 20 Sc on cation sites, in a cell of 48 formula units, as a film: the strain changes"], "method": "Plane-wave PAW DFT in our DFT code, with static nuclei, in a neutral periodic cell of 48 formula units, Ga28Sc20N48. Structures were searched with the learned potential PET-MAD, which also proposed the steps, and relaxed on r²SCAN+rVV10's forces at the k-point (¼, ¼, ¼). Values in r²SCAN, PBEsol and LDA are each relaxed again in that functional, on its own lattice, and HSE06's are single points on the r²SCAN+rVV10 structures. Energies, gaps and charges are taken on four k-points that include Γ, after a search for lower electronic states, which also tries spin in the main method, and in the others if the gap is narrow. A gap is between the last filled and the first empty level there, a defect's included. The smooth cutoff is centred at 570 eV, or 510 eV in HSE06. The film is a bulk cell with no surfaces, whose plane is held at this strain from the same composition's stress-free wurtzite phase (positive is tensile). Its height is free. The cations are in one fixed quasi-random arrangement. Coordinations are Hoppe's effective ones, with their weighted bond lengths. The layered structure is the wurtzite's own cell, relaxed with each column's mean buckling held at zero, so it needn't be a minimum. Two cells' levels are lined up by the mean electrostatic potential at their N atoms. There is no vibrational, surface or interface energy.", "known_errors": ["The checks against measurements give mean differences, for r²SCAN+rVV10 unless another method is named. Our marks were set beforehand. A value's is in brackets, and changes between compositions or stresses have to be within 50% of their size, with 80% going the right way.", "The lattice constant a, against AlScN and GaScN films: 0.8% off on 13 values (mark 1%); the changes are 31% off; 9 of 9 go the right way. This met our marks.", "The ratio c/a, against AlScN, AlBN, GaScN and ZnMgO films: 0.9% off on 20 values (mark 1.5%); the changes are 33% off; 12 of 12 go the right way. This met our marks.", "The HSE06 gap, against AlScN, AlBN, AlYN and ZnMgO films: 12% off on 13 values (mark 10%); the changes are 39% off; 7 of 8 go the right way. This missed our marks.", "The dopant's share past which rock salt is lower than wurtzite, against where it first appears in films: 33% off on 4 values (mark 25%). This missed our marks. It's 49% against 35 to 40% in AlScN, 37% against 58% in ZnMgO, and 19% against 30% in AlCrN.", "Other dopants weren't checked, nor the effects of vacancies or strain.", "VASP's r²SCAN+rVV10 differs by 1% on 7 energies (of 339 meV per formula unit on average).", "In undoped crystals, on 33 energies (of 350 meV per formula unit on average), the differences from the RPA are 3% for r²SCAN+rVV10, 5% for r²SCAN, 9% for PBEsol, 6% for LDA and 4% for HSE06.", "A doped cell's stress-free phases are searched twice, the second time harder. So a lower form may remain.", "Another quasi-random arrangement of the dopants changed 36 energies between phases by 5% on average, and 27 meV per formula unit at most."], "energy_over_the_wurtzite_phase_meV_per_formula_unit": {"layered hexagonal (held flat)": {"r²SCAN+rVV10": 389.4, "r²SCAN": 392.1, "PBEsol": 368.9, "LDA": 378.5, "HSE06": 396.3, "methods_agree_on_the_sign": "yes"}}, "lowest_of_these": {"r²SCAN+rVV10": "wurtzite", "r²SCAN": "wurtzite", "PBEsol": "wurtzite", "LDA": "wurtzite", "HSE06": "wurtzite"}, "changes": {"from": "GaN with Sc on 41.7% of the cation sites, as a (0001) film at 0% biaxial strain", "the layered hexagonal (held flat) phase's energy over the wurtzite phase's, in meV per formula unit": {"r²SCAN+rVV10": 131.7, "r²SCAN": 125.8, "PBEsol": 128.7, "LDA": 136.4, "HSE06": 127.9, "methods_agree_on_the_sign": "yes"}, "the wurtzite phase's gap, in eV": {"r²SCAN+rVV10": 0.2, "r²SCAN": 0.19, "PBEsol": 0.19, "LDA": 0.19, "HSE06": 0.22, "methods_agree_on_the_sign": "yes"}, "the wurtzite phase's last filled and first empty levels, in eV": {"HSE06": [-0.14, 0.08]}}, "phases": {"wurtzite": {"search": "PET-MAD relaxed 17 starts, of which 17 kept this phase, and r²SCAN+rVV10 refined 1.", "r²SCAN+rVV10": {"a_A": 3.266, "c_A": 5.305, "c_over_a": 1.624, "mean_u": 0.3797, "least_and_most_buckling_of_a_column_A": [0.52, 0.71], "volume_per_cation_site_A3": 24.51, "by_element": {"Ga": {"coordination": 4.0, "bond_A": 1.951, "bader_charge_e": 1.64}, "Sc": {"coordination": 4.0, "bond_A": 2.063, "bader_charge_e": 1.88}, "N": {"coordination": 3.9, "bond_A": 1.99, "bader_charge_e": -1.74}}, "mean_stress_in_the_plane_GPa": -5.5}, "r²SCAN": {"a_A": 3.271, "c_A": 5.321}, "PBEsol": {"a_A": 3.265, "c_A": 5.304}, "LDA": {"a_A": 3.237, "c_A": 5.253}, "gap_eV": {"r²SCAN+rVV10": 3.22, "r²SCAN": 3.23, "PBEsol": 2.77, "LDA": 2.95, "HSE06": 4.04}}, "layered hexagonal (held flat)": {"r²SCAN+rVV10": {"a_A": 3.266, "c_A": 4.95, "c_over_a": 1.515, "mean_u": 0.5, "least_and_most_buckling_of_a_column_A": [0.0, 0.0], "volume_per_cation_site_A3": 22.86, "by_element": {"Ga": {"coordination": 3.1, "bond_A": 1.84, "bader_charge_e": 1.67}, "Sc": {"coordination": 3.8, "bond_A": 2.013, "bader_charge_e": 1.86}, "N": {"coordination": 3.1, "bond_A": 1.894, "bader_charge_e": -1.75}}, "mean_stress_in_the_plane_GPa": -31.2}, "r²SCAN": {"a_A": 3.271, "c_A": 5.017}, "PBEsol": {"a_A": 3.265, "c_A": 4.936}, "LDA": {"a_A": 3.237, "c_A": 4.856}, "gap_eV": {"r²SCAN+rVV10": 2.51, "r²SCAN": 2.59, "PBEsol": 2.08, "LDA": 2.01, "HSE06": 3.3}, "last_filled_and_first_empty_levels'_shifts_from_the_wurtzite_phase_eV": {"HSE06": [0.87, 0.13]}}}, "r²SCAN+rVV10_structure_of_the_wurtzite_phase": {"cell_A": [[9.799, 0.0, 0.0], [0.0, 11.315, 0.0], [0.0, 0.0, 10.611]], "fractional_positions": {"Ga": "0.9981 0.0033 0.9957; 0.1661 0.2445 0.9968; 0.9943 0.0039 0.5035; 0.1569 0.2520 0.5044; 0.9960 0.1675 0.7516; 0.1611 0.4135 0.7501; 0.9968 0.6683 0.2564; 0.1604 0.9194 0.2524; 0.9935 0.4969 0.5071; 0.9958 0.6672 0.7463; 0.1615 0.9195 0.7491; 0.3330 0.1701 0.2560; 0.5034 0.4124 0.2567; 0.5074 0.2495 0.5021; 0.5018 0.7511 0.9985; 0.5063 0.9205 0.2522; 0.5031 0.9150 0.7494; 0.8333 0.2497 0.9946; 0.6733 0.0009 0.5046; 0.8343 0.2499 0.5091; 0.6723 0.1643 0.7481; 0.8330 0.4159 0.7498; 0.6644 0.4981 0.9979; 0.8363 0.9133 0.2540; 0.6763 0.4995 0.5039; 0.8328 0.7487 0.5027; 0.6722 0.6678 0.7527; 0.8377 0.9177 0.7458", "Sc": "0.0014 0.1606 0.2479; 0.1637 0.4130 0.2496; 0.9960 0.4958 0.9909; 0.1583 0.7562 0.0011; 0.1569 0.7540 0.4975; 0.3322 0.9995 0.0052; 0.5022 0.2517 0.0001; 0.3336 0.0041 0.4869; 0.3300 0.1630 0.7424; 0.5068 0.4165 0.7427; 0.3354 0.4975 0.0019; 0.3344 0.6719 0.2486; 0.3316 0.4950 0.4960; 0.5100 0.7533 0.5030; 0.3311 0.6703 0.7521; 0.6728 0.9978 0.9941; 0.6687 0.1638 0.2554; 0.8316 0.4176 0.2511; 0.8340 0.7513 0.9959; 0.6678 0.6669 0.2462", "N": "0.9971 0.9906 0.1809; 0.1733 0.2419 0.1813; 0.9950 0.1669 0.4461; 0.1513 0.4131 0.4443; 0.9989 0.0041 0.6879; 0.1536 0.2523 0.6878; 0.9984 0.1677 0.9383; 0.1671 0.4052 0.9354; 0.9992 0.5099 0.1861; 0.1571 0.7556 0.2006; 0.9880 0.6583 0.4415; 0.1520 0.9265 0.4344; 0.9980 0.5003 0.6941; 0.1551 0.7558 0.6943; 0.9984 0.6645 0.9280; 0.1591 0.9264 0.9328; 0.3338 0.0016 0.2083; 0.4949 0.2496 0.1978; 0.3310 0.1841 0.4435; 0.5160 0.4130 0.4438; 0.3334 0.9869 0.6855; 0.5095 0.2421 0.6862; 0.3298 0.1676 0.9368; 0.5058 0.4197 0.9352; 0.3412 0.4956 0.2020; 0.5023 0.7626 0.1839; 0.3347 0.6706 0.4457; 0.5145 0.9240 0.4352; 0.3242 0.4961 0.6926; 0.5113 0.7510 0.6969; 0.3348 0.6720 0.9506; 0.5004 0.9110 0.9330; 0.6728 0.9927 0.1909; 0.8351 0.2496 0.1788; 0.6725 0.1652 0.4515; 0.8343 0.4115 0.4492; 0.6700 0.9985 0.6910; 0.8338 0.2506 0.6933; 0.6738 0.1685 0.9325; 0.8213 0.4113 0.9340; 0.6576 0.4947 0.1820; 0.8414 0.7533 0.1922; 0.6769 0.6604 0.4410; 0.8348 0.9153 0.4421; 0.6801 0.5075 0.6872; 0.8336 0.7525 0.6895; 0.6604 0.6616 0.9392; 0.8445 0.9198 0.9274"}}, "run_times": ["one phase's search with PET-MAD, and its r²SCAN+rVV10 relaxations in our DFT code, 2 runs (96 atoms): 163 to 249 s each on 4 vCPUs (AMD EPYC).", "one phase's r²SCAN+rVV10 relaxations in our DFT code as a clamped film, with starts and steps from PET-MAD (96 atoms): 96 s on 8 vCPUs (Intel Xeon).", "one route's r²SCAN+rVV10 relaxations and elastic bands in our DFT code, with starts and steps from PET-MAD (96 atoms): 1,185 s on 8 vCPUs (Intel Xeon).", "r²SCAN+rVV10 single points in our DFT code, with a search for lower electronic states and Bader charges (96 atoms): 773 s on 8 vCPUs (Intel Xeon).", "the phases, bands and saddle relaxed again in r²SCAN, in our DFT code, with steps from PET-MAD (96 atoms): 853 s on 8 vCPUs (Intel Xeon).", "r²SCAN single points in our DFT code, with a search for lower electronic states (96 atoms): 329 s on 8 vCPUs (AMD EPYC).", "the phases, bands and saddle relaxed again in PBEsol, in our DFT code, with steps from PET-MAD (96 atoms): 437 s on 8 vCPUs (Intel Xeon).", "PBEsol single points in our DFT code, with a search for lower electronic states (96 atoms): 198 s on 8 vCPUs (Intel Xeon).", "the phases, bands and saddle relaxed again in LDA, in our DFT code, with steps from PET-MAD (96 atoms): 726 s on 8 vCPUs (Intel Xeon).", "LDA single points in our DFT code, with a search for lower electronic states (96 atoms): 88 s on 8 vCPUs (Intel Xeon).", "HSE06 single points in our DFT code, with a search for lower electronic states (96 atoms): 697 s on 16 vCPUs (AMD EPYC)."]}